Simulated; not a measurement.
{"material": "amorphous Al₀.₈Sc₀.₂O₁.₅ on Si", "family": "amorphous insulators on silicon, germanium and other cubic channels", "design": {"channel": "Si", "host": "Al", "guest": "Sc", "share": 0.2, "nitrogen": 0}, "what": "one cell of amorphous Al₀.₈Sc₀.₂O₁.₅", "formula": "Al40Sc10O75", "method": "Quenched from the melt with the learned potential PET-MAD, which also gave the vibrations, and relaxed with its cell in r²SCAN (our DFT code). The gap with vibrations is from one snapshot, so its difference from the gap at rest is noisy. A gap is at Γ. It passes over one filled level for every 20 anions, and up to as many empty ones that are spread over fewer than ten atoms. The number of empty levels that are passed over is 2 in r²SCAN, 0 in HSE06, and in dielectric-dependent PBE0 0 at rest and 0 in the snapshot. So those four gaps may not all end on the same level. With no empty level passed over in each, and the same filled ones, the gaps would be 4.55, 5.71, 7.22 and 7.04 eV. Our DFT code is version 0.2.0, and VASP is version 6.6.1, in our patched build r10. PET-MAD gives forces in two ways, as the gradient of its energy and by a quicker direct prediction, which needn't agree with it. This cell was quenched with the gradient, and the glasses in the method's own check against measurements with the direct forces. The optical permittivity is from r²SCAN in VASP.", "check_against_measurements": {"summary": "This method failed its check, against internal photoemission from one group on 12 channels and photoemission from seven groups on silicon. Between channels, a change in the insulator's conduction edge over the channel's valence edge was 0.68 eV off (root mean square), where 0.5 was allowed and predicting no change gives 0.70. A change of insulator was 0.69 eV off for electrons, against 0.64, and 0.87 for holes, against 0.92. Without silica, both were about twice as far off as predicting no change. Against internal photoemission, the conduction edges of insulators other than silica lay 0.5 eV too low on silicon, on average, and 0.5 eV too high on germanium. Barriers for holes were 0.7 eV too high on average, and Al₂O₃'s and HfO₂'s on silicon 0.9 to 2.3 eV too high. Nine of the alloy channels weren't compared, SiGe among them. The channel's gap, which the barrier for electrons subtracts, is unchecked, as are the density, the permittivity and the bonds.", "properties": {}}, "caveats": ["By our own rule, a cell is partly crystallised if its cations' strongest Bragg peak is over half a perfect crystal's. Glassy ones have 0.15 to 0.4 of it, and some lie between.", "The hybrid's gaps of these glasses can miss those of real films by about 2 eV either way. Silica's is 9.9 eV against a measured 8.9 (Afanas'ev and Stesmans, 2000)."], "quench_ps": 13.8, "partly_crystallised": false, "density_g_cm3": 3.2, "optical_permittivity_zz": 3.06, "gap_ev": {"r2scan": 4.898, "hse06": 5.707, "dielectric_dependent_pbe0": 7.224, "dielectric_dependent_pbe0_with_vibrations": 7.038}, "cations": {"Al": {"anions_around": 4.45, "median_bond_angstrom": 1.806}, "Sc": {"anions_around": 6.3, "median_bond_angstrom": 2.123}}, "largest_force_left_ev_angstrom": 0.046, "structure_from_learned_potential": {"lattice_angstrom": [[11.218, 0.0, 0.0], [0.0, 11.218, 0.0], [0.0, 0.0, 11.218]], "sites_fractional": [["Al", 0.7478, 0.7912, 0.6915], ["O", 0.9242, 0.9133, 0.3784], ["O", 0.9496, 0.6219, 0.8308], ["O", 0.6341, 0.9572, 0.2143], ["Al", 0.8953, 0.2167, 0.1019], ["Al", 0.2968, 0.5505, 0.5509], ["O", 0.6546, 0.595, 0.4823], ["Sc", 0.741, 0.2124, 0.5406], ["Al", 0.5124, 0.3612, 0.537], ["Al", 0.0391, 0.112, 0.5675], ["Al", 0.4647, 0.9647, 0.2493], ["O", 0.0085, 0.4206, 0.7308], ["O", 0.0032, 0.4311, 0.0174], ["O", 0.8884, 0.0963, 0.5546], ["O", 0.2868, 0.4186, 0.0808], ["Al", 0.3536, 0.807, 0.4102], ["Al", 0.2668, 0.7951, 0.1298], ["O", 0.7606, 0.5533, 0.0458], ["Al", 0.7164, 0.0779, 0.2759], ["Al", 0.4814, 0.5084, 0.7634], ["O", 0.2904, 0.0941, 0.5174], ["Al", 0.9868, 0.7944, 0.0707], ["O", 0.6324, 0.1959, 0.2187], ["O", 0.8617, 0.1196, 0.2292], ["O", 0.197, 0.5796, 0.9181], ["O", 0.8855, 0.3082, 0.3862], ["O", 0.7786, 0.417, 0.8584], ["Sc", 0.5234, 0.7429, 0.9395], ["O", 0.9993, 0.1307, 0.0065], ["O", 0.6069, 0.7286, 0.1017], ["Sc", 0.8927, 0.7131, 0.3976], ["O", 0.5731, 0.5981, 0.8528], ["O", 0.2612, 0.6635, 0.4299], ["Al", 0.3147, 0.3028, 0.8148], ["O", 0.4211, 0.8167, 0.8083], ["O", 0.5828, 0.5158, 0.2613], ["O", 0.1674, 0.2827, 0.8779], ["O", 0.1351, 0.7835, 0.7311], ["O", 0.6017, 0.4009, 0.07], ["Al", 0.0526, 0.1681, 0.8511], ["Al", 0.603, 0.5662, 0.1123], ["O", 0.4689, 0.9513, 0.4114], ["O", 0.219, 0.1397, 0.0659], ["Sc", 0.1437, 0.3176, 0.0599], ["Al", 0.1534, 0.6232, 0.3143], ["Al", 0.2947, 0.5773, 0.0505], ["Sc", 0.2544, 0.0621, 0.6949], ["Al", 0.828, 0.9677, 0.4865], ["Al", 0.0623, 0.8943, 0.3145], ["Al", 0.6405, 0.7566, 0.4687], ["O", 0.4183, 0.474, 0.4696], ["O", 0.8696, 0.889, 0.7447], ["O", 0.1279, 0.8763, 0.1039], ["O", 0.321, 0.8314, 0.5774], ["O", 0.71, 0.7798, 0.8596], ["O", 0.2326, 0.6472, 0.1786], ["Al", 0.5261, 0.5687, 0.3949], ["O", 0.4531, 0.0128, 0.0952], ["O", 0.4905, 0.7214, 0.4094], ["Al", 0.8745, 0.3495, 0.7564], ["Al", 0.8185, 0.8846, 0.9153], ["O", 0.1482, 0.5116, 0.5869], ["O", 0.8269, 0.3652, 0.1452], ["O", 0.0922, 0.9704, 0.6151], ["O", 0.9008, 0.2005, 0.8023], ["Al", 0.0428, 0.5612, 0.9377], ["Al", 0.7365, 0.5076, 0.5831], ["O", 0.0297, 0.735, 0.5294], ["Al", 0.1404, 0.37, 0.6637], ["Al", 0.5283, 0.1408, 0.7302], ["O", 0.7256, 0.7638, 0.3284], ["O", 0.7334, 0.011, 0.9346], ["O", 0.4531, 0.5607, 0.052], ["O", 0.7695, 0.221, 0.9971], ["Sc", 0.9933, 0.6007, 0.6487], ["O", 0.6895, 0.1302, 0.6929], ["Sc", 0.7666, 0.6009, 0.8619], ["O", 0.7099, 0.0587, 0.4292], ["Al", 0.4443, 0.3937, 0.0309], ["Al", 0.3566, 0.1325, 0.1274], ["O", 0.5061, 0.2066, 0.5697], ["Sc", 0.2742, 0.71, 0.813], ["Sc", 0.5926, 0.1286, 0.0413], ["O", 0.4213, 0.4032, 0.8709], ["O", 0.0893, 0.4872, 0.3404], ["Al", 0.0293, 0.8991, 0.7783], ["O", 0.1205, 0.027, 0.8262], ["Al", 0.1035, 0.0421, 0.0921], ["Al", 0.4446, 0.0693, 0.5114], ["O", 0.0962, 0.0368, 0.251], ["Al", 0.9427, 0.4566, 0.3807], ["O", 0.8362, 0.8394, 0.0957], ["Al", 0.2159, 0.0695, 0.3754], ["O", 0.365, 0.5989, 0.6921], ["O", 0.8893, 0.5414, 0.506], ["O", 0.3576, 0.8448, 0.2459], ["O", 0.8698, 0.5537, 0.2773], ["Al", 0.1526, 0.83, 0.5638], ["O", 0.9938, 0.6411, 0.0682], ["O", 0.5947, 0.7948, 0.6236], ["Al", 0.9008, 0.5173, 0.1268], ["O", 0.4651, 0.0059, 0.6577], ["O", 0.3435, 0.0963, 0.2807], ["O", 0.0884, 0.1598, 0.4268], ["O", 0.6373, 0.3457, 0.4403], ["Al", 0.9783, 0.1963, 0.3175], ["O", 0.0321, 0.2639, 0.1882], ["O", 0.5737, 0.4438, 0.6553], ["O", 0.5866, 0.18, 0.8725], ["Al", 0.7067, 0.8176, 0.1841], ["O", 0.7791, 0.6292, 0.6823], ["O", 0.9785, 0.8625, 0.929], ["Al", 0.456, 0.8489, 0.6622], ["O", 0.0431, 0.741, 0.2852], ["O", 0.3709, 0.1622, 0.7824], ["O", 0.1098, 0.2064, 0.6701], ["O", 0.3309, 0.7439, 0.997], ["Al", 0.7416, 0.3797, 0.0057], ["O", 0.7823, 0.8237, 0.5337], ["Sc", 0.6842, 0.3594, 0.2684], ["Al", 0.7474, 0.1414, 0.8468], ["O", 0.1913, 0.9018, 0.4088], ["O", 0.7941, 0.3627, 0.6248], ["O", 0.2964, 0.3657, 0.673], ["O", 0.4428, 0.2407, 0.0641]]}, "structure_after_r2scan": {"lattice_angstrom": [[10.95, -0.048, 0.157], [-0.048, 11.291, 0.116], [0.157, 0.116, 11.457]], "sites_fractional": [["Al", 0.747, 0.7883, 0.6897], ["O", 0.9247, 0.9144, 0.3817], ["O", 0.9522, 0.6167, 0.8301], ["O", 0.6324, 0.9555, 0.217], ["Al", 0.8903, 0.2129, 0.1097], ["Al", 0.3012, 0.5651, 0.5486], ["O", 0.6597, 0.5976, 0.4823], ["Sc", 0.7383, 0.2169, 0.54], ["Al", 0.506, 0.3631, 0.5413], ["Al", 0.0394, 0.1158, 0.5605], ["Al", 0.4616, 0.9677, 0.2473], ["O", 0.012, 0.4184, 0.7276], ["O", 0.0025, 0.4332, 0.0221], ["O", 0.8857, 0.0985, 0.5481], ["O", 0.287, 0.4201, 0.0819], ["Al", 0.3551, 0.8106, 0.4104], ["Al", 0.267, 0.7949, 0.1302], ["O", 0.761, 0.5508, 0.0445], ["Al", 0.7076, 0.0758, 0.2823], ["Al", 0.4771, 0.5086, 0.7603], ["O", 0.2966, 0.0973, 0.5107], ["Al", 0.9851, 0.7974, 0.0594], ["O", 0.6223, 0.191, 0.2231], ["O", 0.8577, 0.1208, 0.2396], ["O", 0.2002, 0.5797, 0.9215], ["O", 0.886, 0.3089, 0.3929], ["O", 0.7782, 0.413, 0.8621], ["Sc", 0.5231, 0.7366, 0.939], ["O", 0.9925, 0.121, 0.016], ["O", 0.6066, 0.728, 0.1032], ["Sc", 0.8938, 0.7127, 0.4023], ["O", 0.5708, 0.5967, 0.8458], ["O", 0.2648, 0.6666, 0.4262], ["Al", 0.315, 0.2998, 0.8168], ["O", 0.4232, 0.8157, 0.8091], ["O", 0.5801, 0.5187, 0.2621], ["O", 0.1627, 0.2778, 0.8797], ["O", 0.1377, 0.7911, 0.7321], ["O", 0.5995, 0.3998, 0.0779], ["Al", 0.0464, 0.1629, 0.8676], ["Al", 0.6023, 0.5671, 0.115], ["O", 0.4649, 0.9522, 0.4078], ["O", 0.2172, 0.1398, 0.0637], ["Sc", 0.1438, 0.3182, 0.0594], ["Al", 0.1595, 0.621, 0.317], ["Al", 0.2952, 0.5794, 0.0515], ["Sc", 0.2495, 0.0776, 0.6863], ["Al", 0.8248, 0.9693, 0.4864], ["Al", 0.0673, 0.8908, 0.3243], ["Al", 0.6416, 0.7578, 0.4703], ["O", 0.4189, 0.4796, 0.4732], ["O", 0.8649, 0.8915, 0.7405], ["O", 0.1269, 0.875, 0.0935], ["O", 0.3238, 0.826, 0.5766], ["O", 0.7084, 0.7753, 0.8588], ["O", 0.2351, 0.6456, 0.1794], ["Al", 0.5311, 0.572, 0.3957], ["O", 0.4535, 0.0126, 0.0935], ["O", 0.4937, 0.7234, 0.4104], ["Al", 0.8742, 0.3484, 0.7563], ["Al", 0.8147, 0.8831, 0.9088], ["O", 0.1538, 0.5136, 0.584], ["O", 0.8232, 0.3627, 0.1499], ["O", 0.0913, 0.9755, 0.6143], ["O", 0.9012, 0.2005, 0.8064], ["Al", 0.0422, 0.563, 0.9403], ["Al", 0.7334, 0.5072, 0.5856], ["O", 0.0305, 0.7374, 0.5374], ["Al", 0.1464, 0.3718, 0.6555], ["Al", 0.529, 0.1377, 0.7299], ["O", 0.7291, 0.7668, 0.3291], ["O", 0.7321, 0.0098, 0.9314], ["O", 0.4571, 0.5616, 0.0444], ["O", 0.7679, 0.2195, 0.0038], ["Sc", 0.9937, 0.5975, 0.6482], ["O", 0.6929, 0.1279, 0.6927], ["Sc", 0.7652, 0.5961, 0.8601], ["O", 0.6998, 0.0575, 0.4341], ["Al", 0.4447, 0.394, 0.0265], ["Al", 0.3565, 0.1322, 0.1234], ["O", 0.5117, 0.2068, 0.572], ["Sc", 0.2732, 0.7123, 0.8146], ["Sc", 0.5944, 0.1276, 0.0376], ["O", 0.4201, 0.4025, 0.8707], ["O", 0.0942, 0.4846, 0.3434], ["Al", 0.0278, 0.9044, 0.7717], ["O", 0.1146, 0.0334, 0.8188], ["Al", 0.1037, 0.0382, 0.0989], ["Al", 0.4541, 0.0681, 0.5095], ["O", 0.1091, 0.0241, 0.251], ["Al", 0.9426, 0.4574, 0.3825], ["O", 0.8347, 0.8418, 0.0927], ["Al", 0.2217, 0.0678, 0.3736], ["O", 0.363, 0.6024, 0.6919], ["O", 0.8915, 0.5406, 0.5063], ["O", 0.3543, 0.8454, 0.2458], ["O", 0.8711, 0.5514, 0.2782], ["Al", 0.1541, 0.8346, 0.5687], ["O", 0.9931, 0.6444, 0.0667], ["O", 0.5931, 0.791, 0.6239], ["Al", 0.8996, 0.5181, 0.1303], ["O", 0.4661, 0.0053, 0.6546], ["O", 0.3481, 0.098, 0.2745], ["O", 0.0896, 0.1552, 0.4179], ["O", 0.6336, 0.3497, 0.4398], ["Al", 0.9751, 0.2009, 0.3208], ["O", 0.0315, 0.2593, 0.1877], ["O", 0.573, 0.4463, 0.6527], ["O", 0.5869, 0.1783, 0.8698], ["Al", 0.7051, 0.8169, 0.1857], ["O", 0.7811, 0.6268, 0.6827], ["O", 0.9761, 0.8595, 0.9187], ["Al", 0.454, 0.8491, 0.6637], ["O", 0.0506, 0.7398, 0.2961], ["O", 0.3704, 0.1604, 0.7824], ["O", 0.1165, 0.2135, 0.6495], ["O", 0.3316, 0.744, 0.9987], ["Al", 0.7437, 0.3784, 0.0103], ["O", 0.7839, 0.8225, 0.5336], ["Sc", 0.6707, 0.3559, 0.2663], ["Al", 0.7469, 0.1386, 0.8427], ["O", 0.1958, 0.9033, 0.4164], ["O", 0.7923, 0.3621, 0.6284], ["O", 0.3046, 0.3636, 0.6767], ["O", 0.4429, 0.2401, 0.0553]]}, "run_times": ["r²SCAN and HSE06 on the channel's crystal in our DFT code (8 atoms): 26 s on 16 vCPUs (Intel Xeon).", "melt and quench of the insulator on the channel with PET-MAD, 10 runs (239 atoms): 717 to 1,702 s each on 16 vCPUs (AMD EPYC, Intel Xeon).", "r²SCAN relaxation of the stack in our DFT code, 10 runs (239 atoms): 84 to 272 s each on 16 vCPUs (AMD EPYC, Intel Xeon).", "melt, quench and vibrations of the glass with PET-MAD, on its energy's gradient, 6 runs (125 atoms): 2,497 to 2,616 s each on 4 vCPUs (Intel Xeon).", "r²SCAN relaxation of the glass in our DFT code, 6 runs (125 atoms): 159 to 371 s each on 16 vCPUs (Intel Xeon).", "levels of the glass in our DFT code, once with HSE06 and twice with dielectric-dependent PBE0, 6 runs (125 atoms): 276 to 1,041 s each on 16 vCPUs (Intel Xeon)."]}